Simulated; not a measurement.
{"formula": "PbCu2TeO6", "space_group": "P1", "property": "band gap", "method": {"name": "HSE06, without phonons or spin–orbit coupling, but for the values that name the coupling", "program": "dft", "known_error": "In our tests on nine magnetic oxides of copper, HSE06's gap was always wider than the measured one, by 1.4 eV on average."}, "notes": ["Whether the gap is direct is judged in the zone of the magnetic cell, which is twice as large as the crystal's primitive cell and folds its bands.", "Excitations within a partly filled d shell can absorb light far below this gap.", "That is with the moments along c, and is only an estimate, since a magnet's band edges may be other states in the two methods.", "The remaining notes are on the crystal's structure and ground state.", "r²SCAN binds monovalent Cu in oxides too weakly against divalent Cu and the metal, by about 0.1 eV for each Cu atom in our test against measurement. So it makes Cu₂O unstable against CuO and Cu, though the real one is stable.", "r²SCAN can choose the wrong magnetic order, or give one to a crystal that really has none."], "values": {"band_gap_eV": 2.81, "gap_type": "direct", "least_direct_gap_eV": 2.81, "band_gap_with_spin_orbit_eV": 2.8, "sizes_of_the_largest_moments_within_atomic_spheres_μB": {"Cu": 0.74}}, "structure": {"cell": {"a": 5.178, "b": 5.481, "c": 5.762, "alpha": 70.28, "beta": 66.34, "gamma": 64.92}, "sites": [["Pb", "1a", 0, 0, 0], ["Cu", "1a", 0.2705, 0.3884, 0.1228], ["Cu", "1a", 0.8504, 0.7276, 0.6139], ["Te", "1a", 0.5122, 0.4253, 0.5609], ["O", "1a", 0.1409, 0.3916, 0.847], ["O", "1a", 0.2474, 0.7562, 0.4171], ["O", "1a", 0.5179, 0.5893, 0.816], ["O", "1a", 0.5343, 0.234, 0.3262], ["O", "1a", 0.7116, 0.066, 0.7426], ["O", "1a", 0.8751, 0.5152, 0.3727]], "relaxed_in": "r²SCAN", "starting_structure": "a calculated one from the Alexandria database"}, "ground_state": {"method": "r²SCAN", "program": "dft", "energy_above_hull_meV_per_atom": 85, "band_gap_eV": 0.82, "band_gap_with_spin_orbit_eV": 0.81, "magnetic_order": "antiferromagnetic"}, "notes_on_the_results": {"notes": ["The gap with spin–orbit coupling is HSE06's, less the 0.01 eV that the coupling takes from the gap in r²SCAN on this structure.", "The coupling changes the ground state's gap by at most a third, and on average narrows its direct gaps by under a third of the least one, so the bands are taken not to be inverted by it."]}, "run_times": {"this_property": ["HSE06 single point with band energies (20 atoms, 30 k-points, bands at 8 k-points, spin-polarised): 56 s on 16 vCPUs (AMD EPYC)."]}}